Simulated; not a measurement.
{"formula": "Cs2SnCl6", "space_group": "Fm-3m", "property": "Seebeck coefficient against doping and temperature", "of": {"carriers": "holes"}, "method": {"name": "Boltzmann equation at a constant relaxation time, on r²SCAN's bands with spin–orbit coupling and without rVV10", "program": "The DFT code and BoltzTraP2 26.3.1", "known_error": "In our only tests with gaps over 1 eV in r²SCAN, on three oxides and TiCoSb, whose gaps reach 2.2 eV, it fell short of all 14 measured coefficients, typically by a third."}, "notes": ["BoltzTraP2 interpolated the bands from 40 k-points that symmetry leaves distinct, and misses further points near the edges by about 2 meV.", "Each mass is that of one parabolic band with as many holes and the same conductivity or Seebeck coefficient.", "While one sign of carrier conducts, the coefficient depends on how the relaxation time changes with energy, and not on its length. The second set of values has scattering in proportion to the density of states, which in doped crystals missed measurements by more, nearly always falling short, and sometimes had the wrong sign.", "Doping only moves the Fermi level in the static crystal's bands, which is crude at 10²¹ per cm³. Phonon drag and polarons are left out, and whether the crystal can be so doped or so heated isn't calculated.", "The remaining notes are on the crystal's structure and ground state.", "The gap of a halide in r²SCAN+rVV10 is typically 25 to 35% too narrow, by our tests."], "caution": "Some of these results are doubtful; see the notes after them.", "structure": {"cell": {"a": 10.284}, "sites": [["Cs", "8c", 0.25, 0.25, 0.25], ["Sn", "4a", 0, 0, 0], ["Cl", "24e", 0.2384, 0, 0]], "relaxed_in": "r²SCAN+rVV10", "starting_structure": "a measured one from the Crystallography Open Database"}, "values": {"net_doping_per_cm3": [1e+18, 1e+19, 1e+20, 1e+21], "seebeck_coefficient_microvolt_per_K": {"300 K": [734, 535, 338, 149], "600 K": [796, 597, 399, 202], "900 K": [833, 634, 436, 239]}, "seebeck_coefficient_with_scattering_by_density_of_states_microvolt_per_K": {"300 K": [664, 466, 275, 115], "600 K": [758, 560, 362, 171], "900 K": [804, 606, 408, 213]}, "conductivity_over_relaxation_time_1e18_per_ohm_m_s": {"300 K": [0.011, 0.11, 1.1, 10], "600 K": [0.0083, 0.083, 0.83, 7.7], "900 K": [0.0065, 0.065, 0.65, 6.1]}, "fermi_level_below_the_valence_band_top_eV": {"300 K": [-0.15, -0.09, -0.03, 0.04], "600 K": [-0.37, -0.25, -0.13, 0.0], "900 K": [-0.6, -0.42, -0.24, -0.05]}, "conductivity_mass_in_electron_masses": {"300 K": [2.6, 2.6, 2.6, 2.8], "600 K": [3.4, 3.4, 3.4, 3.7], "900 K": [4.3, 4.3, 4.3, 4.6]}, "seebeck_mass_in_electron_masses": {"300 K": [6.4, 6.4, 6.4, 6.0], "600 K": [5.2, 5.2, 5.2, 4.9], "900 K": [4.6, 4.6, 4.6, 4.4]}, "highest_power_factor_over_relaxation_time_1e10_W_per_m_K2_s": {"300 K": 23, "600 K": 31, "900 K": 35}, "doping_at_that_power_factor_per_cm3": {"300 K": 8e+20, "600 K": 1e+21, "900 K": 1e+21}, "seebeck_coefficient_at_that_power_factor_microvolt_per_K": {"300 K": 170, "600 K": 202, "900 K": 239}, "gap_of_these_bands_eV": 3.07}, "ground_state": {"method": "r²SCAN+rVV10", "program": "dft", "energy_above_hull_meV_per_atom": 0, "magnetic_order": "none"}, "notes_on_the_results": {"notes": ["The bands have a gap of 3.07 eV, against a gap of 3.09 eV without spin–orbit coupling.", "Within 0.3 eV of their top, the valence bands have maxima at Γ (one valley, shared by 2 bands) and at Γ (one valley, 0.07 eV lower).", "The highest power factor is sought among the dopings of 10¹⁷ to 10²¹ per cm³ that give the coefficient the carriers' own sign, and leave the Fermi level within 0.5 eV of the gap. At 600 and 900 K it is still rising at one of those limits."]}, "run_times": {"this_property": ["r²SCAN single point, 2 runs (9 atoms): 5 s (5×5×5 k-mesh) and 6 s (4×4×4 k-mesh) on 4 vCPUs (AMD EPYC).", "r²SCAN single point with band energies, 2 runs (9 atoms, 4×4×4 k-mesh): 7 s (bands at 2 k-points) and 10 s (bands at 20 k-points) on 4 vCPUs (AMD EPYC).", "r²SCAN+SOC single point with band energies, 2 runs (9 atoms, 4×4×4 k-mesh): 7 s (bands at 10 k-points) and 13 s (bands at 51 k-points) on 16 vCPUs (AMD EPYC).", "r²SCAN+SOC single point with band energies (9 atoms, 4×4×4 k-mesh, bands at 7 k-points): 16 s on 4 vCPUs (AMD EPYC).", "BoltzTraP2, band interpolation and Boltzmann transport (9 atoms, 12 bands, 40 irreducible k-points): 5 s on 4 vCPUs (AMD EPYC).", "BoltzTraP2, band interpolation and search for valleys (9 atoms, 12 bands, 40 irreducible k-points): 2 s on 4 vCPUs (AMD EPYC).", "Together these used 8.7 vCPU-minutes."]}}